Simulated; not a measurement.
{"formula": "Lu2PoS2", "space_group": "Immm", "property": "Bader charges", "method": {"name": "r²SCAN+rVV10, with Bader's analysis of the density", "program": "our DFT code", "known_error": "In our tests on over 100 crystals, our DFT code's and VASP's mean charges of an element differed by 0.01 e in the median, and by about 0.3 e at most, in perchlorates, where our DFT code's match a calculation with all the electrons."}, "notes": ["A Bader charge is not an oxidation state: in a salt it's usually smaller, and in an alloy it also counts how the atoms share the space.", "Our own script averages the atoms' charges, and gives any maximum of the density on a bond between two like atoms of a non-metal or metalloid to those atoms.", "The values leave out spin–orbit coupling.", "The remaining notes are on the crystal's structure and ground state.", "Nearly all the compounds of Po from which the hull is built are copies of like elements' compounds, so a missing competing phase is likelier than usual.", "Without spin–orbit coupling, the gap in r²SCAN+rVV10 of a compound of Pb, Bi or Po can be far wider than the real one, as it is in PbTe and Bi₂Te₃.", "With spin–orbit coupling a gap in r²SCAN+rVV10 is usually too narrow, so it needn't be nearer the real one than the gap without."], "structure": {"cell": {"a": 4.111, "b": 5.235, "c": 13.282}, "sites": [["Lu", "4i", 0, 0, 0.1706], ["Po", "2b", 0, 0.5, 0.5], ["S", "4j", 0.5, 0, 0.2988]], "relaxed_in": "r²SCAN+rVV10", "starting_structure": "a guess, made by putting other elements into another crystal's structure, with its cell estimated from like compounds, by learned potentials and a fit to DFT's volumes"}, "values": {"mean_charges_e": {"Lu": 1.92, "Po": -1.15, "S": -1.34}, "mean_basin_volumes_Å3": {"Lu": 14.6, "Po": 52.2, "S": 30.7}}, "ground_state": {"method": "r²SCAN+rVV10", "program": "our DFT code", "energy_above_hull_meV_per_atom": 21, "magnetic_order": "none"}, "run_times": {"this_property": ["Our DFT code, r²SCAN+rVV10 single point with Bader charges (5 atoms, 288 k-points): 23 s on 4 vCPUs (Intel Xeon)."]}}